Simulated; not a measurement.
{"formula": "Mg3PdAu4", "space_group": "P4/mmm", "property": "electric field gradients and quadrupole couplings", "method": {"name": "r²SCAN", "program": "our DFT code", "known_error": "These runs use's own PAW data, which differ from the ground state's."}, "notes": ["The gradients are for atoms at rest. Vzz is the tensor's principal value of largest size. A coupling is the size of eQVzz/h, for the isotope's tabulated quadrupole moment Q (Stone, IAEA, INDC(NDS)-0833, 2021). A site's number counts its element's sites in the structure's order.", "Spin–orbit coupling is left out, which can move the gradients at and beside Au. In our tests it moved some heavy elements' by next to nothing, and Bi's in Bi₂Se₃ by over half."], "caution": "Some of these results are doubtful; see the notes after them.", "values": {"sites": {"Mg1": {"Vzz_1e21_V_per_m2": 0.01}, "Mg2": {"Vzz_1e21_V_per_m2": 0.03}, "Mg3": {"Vzz_1e21_V_per_m2": 0.08, "asymmetry": 0.0, "isotope": "25Mg", "quadrupole_coupling_size_MHz": 0.394, "highest_NQR_line_MHz": 0.118}, "Pd": {"Vzz_1e21_V_per_m2": -2.73, "asymmetry": 0.0, "isotope": "105Pd", "quadrupole_coupling_size_MHz": 43.6, "highest_NQR_line_MHz": 13.1}, "Au": {"Vzz_1e21_V_per_m2": -9.69, "asymmetry": 0.01, "Vzz_axis": "at right angles to c", "isotope": "197Au", "quadrupole_coupling_size_MHz": 128, "highest_NQR_line_MHz": 64.1}}}, "structure": {"cell": {"a": 4.33, "c": 7.24}, "sites": [["Mg", "1a", 0, 0, 0], ["Mg", "1b", 0, 0, 0.5], ["Mg", "1c", 0.5, 0.5, 0], ["Pd", "1d", 0.5, 0.5, 0.5], ["Au", "4i", 0, 0.5, 0.245]], "relaxed_in": "r²SCAN", "starting_structure": "a calculated one from the Alexandria database"}, "ground_state": {"method": "r²SCAN", "program": "our DFT code", "energy_above_hull_meV_per_atom": 43, "magnetic_order": "none"}, "notes_on_the_results": {"notes": ["Among the atoms of Au, Vzz lies along 2 different directions.", "By Löwdin's projections in our DFT code, Au's d orbitals hold 9.81 electrons, and dxy + dx²−y² − (dxz + dyz)/2 − dz² is +0.01, with z along the axis of Vzz. These counts move charge from anions to cations, so they compare only between sites with like neighbours, and to about 0.03 electron. A positive imbalance makes Vzz more positive, but uneven p orbitals, which aren't counted, often outweigh it.", "The gradient at Pd is what is left of large parts that cancel. In our repeats of gradients over 0.3 × 10²¹ V/m² that passed our other checks, our DFT code's and VASP's sizes differed by over a quarter at 3 of 36 sites of Pd.", "The gradient at Au is less sure than the known error says. Those of linear gold(I) were 11 to 38% too small, and those of square-planar gold(III) up to 1.9 mm/s off, most of all where the measured one is near zero.", "At Mg1, Mg2, Mg3 and Pd, a coarser mesh of k-points may change the gradient by up to a quarter, or by 0.04 × 10²¹ V/m² where it is small.", "At Mg1 the asymmetry comes out as 0.00, and 25Mg's coupling and highest NQR line as 0.032 and 0.01 MHz. Only Vzz is given as a value, and it shows only that the gradient is near zero, since in a metal so small a one may be mostly the k-mesh's noise.", "At Mg2 the asymmetry comes out as 0.00, and 25Mg's coupling and highest NQR line as 0.15 and 0.045 MHz. Only Vzz is given as a value, and it shows only that the gradient is near zero, since in a metal so small a one may be mostly the k-mesh's noise.", "The remaining notes are on the crystal's structure and ground state.", "The crystal's relaxation began in space group Pmma with 16 atoms in the primitive cell, and ended within 0.03 Å of the higher symmetry of space group P4/mmm."]}, "run_times": {"this_property": ["Our DFT code, r²SCAN single point with electric field gradients (8 atoms, 2,904 k-points): 92 s on 4 vCPUs (Intel Xeon).", "Our DFT code, r²SCAN single point with electric field gradients on a coarser k-mesh as a check (8 atoms, 1,440 k-points): 36 s on 4 vCPUs (Intel Xeon).", "Our DFT code, r²SCAN single point (8 atoms, 640 k-points): 27 s on 4 vCPUs (Intel Xeon).", "Together these used 10 vCPU-minutes."]}}